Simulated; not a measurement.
{"formula": "NiH6I2", "space_group": "C2/m", "property": "effective masses", "method": {"name": "r²SCAN+rVV10 without spin–orbit coupling or phonons, as the bare bands' conductivity masses, averaged over each edge's carriers at 300 K", "program": "The DFT code and BoltzTraP2 26.3.1"}, "notes": ["A carrier's mass is the harmonic mean over directions.", "The distance to the next band is the least at one k-point, among the states within 0.1 eV of the edge.", "Values are capped at 50 mₑ. A heavier mass is only rough, and the interpolation's noise can make it far too light.", "Coordinates of k are in the reciprocal axes of the conventional cell."], "caution": "Some of these results are doubtful; see the notes after them.", "values": {"electron_mass_mₑ": 1.3, "electron_masses_by_direction_mₑ": {"along c": 0.44, "along a": 23, "along b": "over 50"}, "electron_density_of_states_mass_mₑ": 8.4, "effective_density_of_conduction_states_at_300_K_per_cm3": 6.1e+20, "conduction_bottom_at": "near k = (0.46, 0, −0.24)", "distance_to_the_next_conduction_band_eV": 3.57, "hole_mass_mₑ": 5.0, "hole_masses_by_direction_mₑ": {"at 2° from the normal to the bc plane": 3.0, "at 2° from c": 4.0, "along b": 38}, "hole_density_of_states_mass_mₑ": 9.1, "effective_density_of_valence_states_at_300_K_per_cm3": 6.9e+20, "valence_top_at": "zone-boundary point k = (0, 0, 0.5)", "distance_to_the_next_valence_band_eV": 0.0}, "structure": {"cell": {"a": 5.858, "b": 15.369, "c": 3.647, "beta": 90.78}, "sites": [["Ni", "2a", 0, 0, 0], ["H", "4i", 0.4358, 0, 1.0017], ["H", "8j", 0.0351, 0.3097, 0.086], ["I", "4h", 0, 0.1102, 0.5]], "relaxed_in": "r²SCAN+rVV10", "starting_structure": "a calculated one from the Alexandria database"}, "ground_state": {"method": "r²SCAN+rVV10", "program": "dft", "energy_above_hull_meV_per_atom": 96, "magnetic_order": "none"}, "notes_on_the_results": {"notes": ["Electrons, whose edge lies at a point near k = (0.46, 0, −0.24): 0.44 mₑ along c, 23.3 along a and 150 along b, with a harmonic mean of 1.29. Their density-of-states mass, with all bands and valleys, is 8.35 mₑ. At the edge's own wavevector, the next band lies 4.41 eV higher. Among the states within 0.1 eV of the edge, that vertical distance falls to about 3.57 eV.", "The gap of these bands, 0.67 eV, is well under HSE06's with spin–orbit coupling, 2.38, but HSE06 can overstate the gaps of such compounds, so either may be the nearer.", "The remaining notes are on the crystal's structure and ground state.", "At its size, the gap in r²SCAN+rVV10 is typically 20 to 40% too narrow, by our tests, and can be under half the real one."], "on_the_method": {"known_error": "We have no test on bands as narrow as its holes', whose masses depend strongly on the functional, and whose real carriers often hop as small polarons."}}, "run_times": {"this_property": ["r²SCAN+rVV10 single point with band energies, 5 runs (9 atoms, 168 k-points): from 5 s (bands at 260 k-points) to 10 s (bands at 320 k-points) on 16 vCPUs (Intel Xeon), summing to 40 s.", "r²SCAN+rVV10 single point with band energies (9 atoms, 168 k-points, bands at 1 k-point): 10 s on 4 vCPUs (Intel Xeon).", "BoltzTraP2, band interpolation and Boltzmann transport (9 atoms, 4 bands, 617 irreducible k-points): 6 s on 4 vCPUs (AMD EPYC).", "Together these used 12 vCPU-minutes."]}}